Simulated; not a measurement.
{"formula": "RbTcBr5", "space_group": "C2/c", "property": "effective masses", "method": {"name": "r²SCAN+rVV10 without spin–orbit coupling or phonons, as the bare bands' conductivity masses, averaged over each edge's carriers at 300 K", "program": "The DFT code and BoltzTraP2 26.3.1", "known_error": "We have no test on magnets or on bands as narrow as its holes', whose masses depend strongly on the functional, and whose real carriers often hop as small polarons."}, "notes": ["The layers lie in the bc plane.", "A carrier's mass is the harmonic mean over directions.", "The distance to the next band is the least at one k-point, among the states within 0.1 eV of the edge.", "The moments are held in their order, which a real crystal may have lost at 300 K. Another order, even of nearly the same energy, can halve or double a heavy mass.", "Values are capped at 50 mₑ. A heavier mass is only rough, and the interpolation's noise can make it far too light.", "The remaining notes are on the crystal's structure and ground state.", "Without a U, the gap in r²SCAN+rVV10 of a compound with moments on an open d shell can be several times too narrow.", "r²SCAN+rVV10 can choose the wrong magnetic order, or give one to a crystal that really has none."], "structure": {"cell": {"a": 13.506, "b": 7.768, "c": 9.916, "beta": 111.72}, "sites": [["Rb", "4e", 0, 0.4857, 0.25], ["Tc", "4a", 0, 0, 0], ["Br", "4e", 0, 0.9113, 0.25], ["Br", "8f", 0.1338, 0.2325, 0.536], ["Br", "8f", 0.1463, 0.2138, 0.1073]], "relaxed_in": "r²SCAN+rVV10", "starting_structure": "a calculated one from the Alexandria database"}, "values": {"electron_mass_mₑ": 0.75, "electron_masses_by_direction_mₑ": {"along c": 0.26, "along b": 16, "normal to the bc plane": "over 50"}, "electron_mass_within_layers_mₑ": 0.5, "electron_density_of_states_mass_mₑ": 2.5, "effective_density_of_conduction_states_at_300_K_per_cm3": 9.9e+19, "distance_to_the_next_conduction_band_of_its_spin_eV": 0.37, "hole_mass_mₑ": 4.8, "hole_masses_by_direction_mₑ": {"normal to the bc plane": 3.0, "along b": 4.3, "along c": 19}, "hole_mass_within_layers_mₑ": 7.0, "hole_density_of_states_mass_mₑ": 7.2, "effective_density_of_valence_states_at_300_K_per_cm3": 4.9e+20, "distance_to_the_next_valence_band_of_its_spin_eV": 0.0}, "ground_state": {"method": "r²SCAN+rVV10", "program": "dft", "energy_above_hull_meV_per_atom": 123, "magnetic_order": "antiferromagnetic"}, "notes_on_the_results": {"notes": ["Electrons: 0.26 mₑ along c, 15.9 along b and 99 normal to the bc plane, with a harmonic mean of 0.75. Within the layers the mass runs from 0.26 mₑ along c to 15.9 along b, with a harmonic mean of 0.50. Their density-of-states mass, with all bands and valleys, is 2.50 mₑ. At the edge's own wavevector, the next band of its spin lies 0.42 eV higher. Among the states within 0.1 eV of the edge, that vertical distance falls to about 0.37 eV.", "The magnetic cell is twice as large as the crystal's primitive cell. That folds the bands, so the next band can be the same one, brought from another wavevector.", "The interpolation failed our checks on a uniform k-mesh of 72 points, so these masses are from one of 160, with any finer points near the band edges."]}, "run_times": {"this_property": ["r²SCAN+rVV10 single point with band energies, 18 runs (28 atoms, 50 k-points, spin-polarised): from 14 s (bands at 1 k-point) to 2.0 min (bands at 320 k-points) on 16 vCPUs (AMD EPYC), summing to 25 min.", "BoltzTraP2, band interpolation and Boltzmann transport (28 atoms, 30 bands, 690 irreducible k-points): 20 s on 4 vCPUs (AMD EPYC).", "BoltzTraP2, band interpolation and Boltzmann transport (28 atoms, 30 bands, 1,865 irreducible k-points): 54 s on 32 vCPUs (Intel Xeon).", "Together these used 7.2 vCPU-hours."]}}